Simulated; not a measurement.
{"formula": "Ba2AgAu3Zn4", "space_group": "P-4m2", "property": "plasma frequency and Fermi velocity", "method": {"name": "r²SCAN", "program": "The DFT code and BoltzTraP2 26.3.1", "known_error": "In our tests on 28 metals, its plasma frequencies missed the measured ones by 13% in the median and were mostly too high, most of all in the magnets Fe and FeSn, at 1.7 and 2.6 times the measured."}, "notes": ["BoltzTraP2 interpolated the bands from 594 irreducible k-points. The sums over the Fermi surface are at 300 K, without spin–orbit coupling. The plasma frequency is Drude's, unscreened. All electrons are taken to have one mean free path λ, which isn't calculated. Correlations that make electrons heavier are left out."], "values": {"plasma_frequency_eV": 4.31, "rms_fermi_velocity_1e5_m_per_s": 6.01, "resistivity_times_mean_free_path_1e-16_ohm_m2": 17.0, "lowest_plasma_frequency_eV": 3.62, "highest_plasma_frequency_eV": 4.61, "resistivity_times_mean_free_path_along_best_axis_1e-16_ohm_m2": 14.7, "resistivity_times_mean_free_path_along_worst_axis_1e-16_ohm_m2": 24.8}, "structure": {"cell": {"a": 4.723, "c": 10.179}, "sites": [["Ba", "2g", 0, 0.5, 0.2491], ["Ag", "1a", 0, 0, 0], ["Au", "1b", 0.5, 0.5, 0], ["Au", "2g", 0, 0.5, 0.6206], ["Zn", "1c", 0.5, 0.5, 0.5], ["Zn", "1d", 0, 0, 0.5], ["Zn", "2g", 0, 0.5, 0.8807]], "relaxed_in": "r²SCAN", "starting_structure": "a calculated one from the Alexandria database"}, "ground_state": {"method": "r²SCAN", "program": "dft", "energy_above_hull_meV_per_atom": 18, "magnetic_order": "none"}, "notes_on_the_results": {"notes": ["The plasma frequency is 4.61 eV in the ab plane and 3.62 along c, with a root mean square of 4.31. On their own k-mesh, these sums have 0.45 states per eV and atom at the Fermi level.", "The resistivity times λ is 14.7 × 10⁻¹⁶ Ω m² in the ab plane and 24.8 along c, with a harmonic mean of 17.0."]}, "run_times": {"this_property": ["r²SCAN single point with band energies (10 atoms, 196 k-points, bands at 40 k-points): 37 s on 4 vCPUs (AMD EPYC).", "r²SCAN single point with band energies, 6 runs (10 atoms, 196 k-points): from 18 s (bands at 228 k-points) to 45 s (bands at 320 k-points) on 16 vCPUs (AMD EPYC), summing to 3.3 min.", "BoltzTraP2, band interpolation and Boltzmann transport, 4 runs (10 atoms): from 6 s (9 bands, 40 irreducible k-points) to 9 s (8 bands, 594 irreducible k-points) on 4 vCPUs (AMD EPYC), summing to 30 s.", "Together these used 58 vCPU-minutes."]}}